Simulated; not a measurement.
{"material": "amorphous B₄₂Zn₄₀Si₁₈ oxide", "nominal_atomic_percent": {"B": 17.57, "O": 58.16, "Si": 7.53, "Zn": 16.74}, "how_its_cells_were_made": "The learned potential PET-MAD-S 1.6 cooled 6 melts of about 102 atoms (starting temperature 2700 to 3400 K) at 74 to 94 K/ps, with its pressure corrected to DFT's, to 45% of their starting temperature, and then to 300 K in a few ps. VASP, in r²SCAN+rVV10 without spin, then relaxed each glass's atoms and volume at 0 K. Springs kept the hot anions from pairing. So fast a quench leaves more disorder than a real glass has, and the composition may really crystallise or unmix.", "cell": "Number 1 of 6. One cell's values scatter about the glass's.", "atoms_in_the_cell": {"B": 18, "O": 60, "Si": 8, "Zn": 17}, "structure": {"method": "A learned potential's quench, last relaxed in r²SCAN+rVV10 by our DFT code.", "cubic_cell_side_angstrom": 10.443, "positions_angstrom": {"B": [[9.92, 2.86, 9.66], [7.22, 3.05, 6.87], [2.96, 6.93, 5.7], [9.51, 4.25, 7.53], [6.68, 6.91, 5.08], [2.4, 10.42, 6.24], [4.38, 0.69, 7.37], [4.17, 2.07, 9.36], [2.34, 10.25, 2.16], [1.63, 2.95, 3.81], [7.32, 10.21, 1.36], [3.99, 8.02, 0.44], [5.16, 2.29, 5.55], [8.79, 6.51, 8.86], [1.71, 5.3, 10.08], [8.93, 8.23, 1.45], [3.3, 1.01, 4.13], [3.64, 3.37, 7.23]], "O": [[2.76, 7.81, 10.32], [6.9, 5.7, 2.25], [7.48, 0.46, 4.52], [5.99, 7.94, 4.5], [4.34, 2.14, 6.66], [1.92, 9.02, 2.63], [6.55, 4.07, 7.81], [3.48, 7.67, 6.71], [5.11, 6.18, 8.62], [6.02, 10.25, 2.09], [1.53, 3.22, 2.48], [7.42, 1.78, 7.49], [8.87, 5.22, 8.41], [8.5, 3.69, 6.5], [4.3, 4.54, 6.7], [7.76, 6.66, 9.75], [1.09, 10.09, 6.25], [4.91, 8.75, 10.17], [4.35, 7.47, 1.65], [9.16, 7.13, 2.25], [3.79, 3.21, 8.7], [10.07, 3.2, 8.36], [3.32, 0.55, 2.77], [7.07, 0.29, 0.08], [7.66, 8.75, 1.46], [0.5, 5.59, 0.27], [3.01, 0.26, 7.4], [4.6, 4.48, 2.76], [9.57, 7.55, 8.43], [7.86, 6.46, 4.54], [2.27, 3.37, 6.88], [2.01, 5.6, 8.81], [0.38, 2.13, 10.38], [6.23, 6.34, 6.25], [5.27, 10.32, 6.65], [2.21, 5.84, 5.77], [0.97, 3.87, 4.65], [0.01, 4.9, 6.7], [9.22, 9.11, 6.35], [9.58, 10.27, 8.81], [0.65, 7.94, 4.72], [2.26, 1.94, 4.41], [4.0, 1.92, 0.25], [8.41, 0.52, 2.03], [3.2, 7.49, 4.43], [4.67, 1.71, 4.39], [1.81, 0.26, 1.01], [6.38, 2.87, 5.63], [9.99, 10.1, 4.03], [1.61, 6.5, 2.6], [5.87, 4.33, 0.35], [8.66, 3.05, 10.31], [2.71, 4.76, 0.48], [9.25, 4.74, 3.08], [10.0, 8.74, 0.79], [6.81, 3.01, 2.43], [3.13, 10.3, 5.04], [9.38, 2.18, 3.57], [4.79, 1.02, 8.72], [7.36, 9.09, 8.0]], "Si": [[1.81, 7.76, 3.6], [8.81, 0.67, 3.64], [1.43, 4.48, 6.13], [5.58, 5.29, 7.3], [8.27, 6.02, 3.03], [8.98, 9.0, 7.98], [0.02, 9.3, 5.34], [5.97, 4.34, 1.98]], "Zn": [[2.18, 2.27, 0.9], [3.4, 5.74, 2.13], [5.09, 0.22, 0.25], [8.63, 2.68, 1.77], [6.12, 1.38, 3.21], [3.11, 7.1, 8.48], [4.28, 4.77, 9.82], [1.01, 7.49, 0.73], [0.51, 4.85, 2.1], [9.31, 3.68, 4.78], [7.97, 1.11, 9.13], [4.62, 8.91, 5.55], [6.39, 7.93, 9.25], [0.17, 0.09, 10.44], [7.42, 4.53, 9.65], [5.88, 8.29, 2.55], [7.14, 0.15, 6.44]]}}, "density": {"method": "The volume that VASP's r²SCAN+rVV10 gave after the learned potential's quench.", "known_error": "It was 4% from the measured density (root mean square) in 45 oxide glasses and dense films.", "g_per_cm3": 3.63}, "thermal_conductivity": {"method": "Calculated by the harmonic theory of Allen and Feldman, in r²SCAN+rVV10 without spin, by our plane-wave PAW DFT code. That relaxed the cell's atoms again at its volume, to 0.003 eV/Å, and found its force constants by perturbation theory, at 500 eV and Γ. They were interpolated to 4×4×4 wavevectors, with the long-ranged forces of the Born charges. A mode's diffusivity sums its couplings to the others by the heat flux, and we gave that sum's delta function a Gaussian's standard deviation of 1.5 meV, which is four spacings of the lower half of the modes. The modes have Bose–Einstein statistics, and the structure is frozen at every temperature. Anharmonicity, the long free paths of sound waves, any electrons' heat and a film's interfaces are left out.", "known_error": "It usually reads low, and it failed its check on films. For about 55 bulk oxide glasses at room temperature, it gave a median 0.8 of the measured value, and 0.65 to 1.1 for eight in ten. About a quarter of those were measured as diffusivities, which we multiplied by our own heat capacities. For 19 oxide and nitride films the median was 0.8 too, but that range was 0.5 to 1.6, and it predicted the changes between one laboratory's films no better than assuming none. In–Zn and In–Ga–Zn oxides read 0.45 to 0.75, and no oxide of Hf or Zr could be checked. Other temperatures are nearly unchecked, and the cold values can be much lower still, as Si₃N₄'s was at 100 K.", "at_300_k_w_per_m_k": 0.674, "along_x_y_and_z_at_300_k_w_per_m_k": [0.656, 0.675, 0.692], "by_temperature_w_per_m_k": {"100 K": 0.38, "150 K": 0.498, "200 K": 0.576, "250 K": 0.632, "300 K": 0.674, "400 K": 0.735, "500 K": 0.776, "600 K": 0.804}}, "dielectric_response": {"method": "Perturbation theory in r²SCAN+rVV10 by our DFT code, on a shifted 2×2×2 mesh, with the ions' part from the harmonic modes at Γ. One soft mode can dominate that part in a cell.", "known_error": "These weren't themselves checked against measurements. In 356 oxide cells both constants were a median 2% above those of a method in VASP, whose static constant erred by about 25% against measured oxides. That one was 1.6 to 1.8 times too high for five of nine films with much La or Zr, and only 0.4 to 0.6 of the four highest measured constants, those of Nb₂O₅, SrTa₂O₆, LaLuO₃ and a bismuth borate.", "electronic_dielectric_constant": 2.86, "static_dielectric_constant": 7.81, "mean_born_charges_e": {"B": 2.31, "O": -1.73, "Si": 3.28, "Zn": 2.12}}, "run_times": ["r²SCAN+rVV10 relaxation, perturbation theory with a field and Allen–Feldman sums in our DFT code (103 atoms): 481 s on 16 vCPUs (AMD EPYC)."]}